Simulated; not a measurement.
{"formula": "ZrCu2Zn3", "space_group": "P6_3/mmc", "property": "orbital make-up of the electronic states", "method": {"name": "r²SCAN, with Löwdin's projections of the states", "program": "our DFT code", "known_error": "In our tests on 61 crystals, our DFT code and VASP agreed within 0.05 eV on a centre and 1 point on a share nine times in ten, but another choice of orbitals often changes a share by 10 to 60% of itself, and typically moves a centre by 0.1 eV, or by 0.3 for an early metal's d and 0.7 for a metal's p."}, "notes": ["Our DFT code projects the states on free atoms' orbitals, made orthogonal by Löwdin's method, and our own script averages over energy, so counts and shares are approximate.", "A shell's centre is the mean energy of the middle 80% of its filled states, over all its element's atoms, and its marks are the means around their 10% and 90% points. Its count includes its share of the bonds, so a formally empty shell has one too.", "In our tests against measurement (in arXiv:1505.05245 and arXiv:2007.11150), r²SCAN put the d states of Zn and Cd 1.6 to 3.2 eV too high.", "Energies are from the Fermi level, and states are counted down to −12 eV, or −17 for Zr 4d and Zn 3d. A shell may have gaps between its marks, so its centre is a mean and needn't be a level. Weight in a distant band can pull a mark far out, and the centre too.", "Densities of states are of both spins, and are converged to about 5%, except beside narrow peaks and in dips. Those at the Fermi level are averaged over about 0.1 eV, so beside a steep edge they take in its tail.", "The rest of the states lies in shells that aren't named, such as most elements' outer s, or in no orbital, as between the atoms. Most metals' empty p shells aren't projected on, so their neighbours' counts and shares take in part of that weight."], "caution": "The crystal's structure or ground state is in some doubt; see the notes after the results.", "values": {"filled_shells": {"Zr 4d": {"electrons_per_atom": 3.6, "centre_eV": -2.11, "lower_mark_eV": -5.4, "upper_mark_eV": -0.3}, "Cu 3d": {"electrons_per_atom": 9.7, "centre_eV": -3.44, "lower_mark_eV": -4.2, "upper_mark_eV": -2.6}, "Zn 3d": {"electrons_per_atom": 10.0, "centre_eV": -7.53, "lower_mark_eV": -8.0, "upper_mark_eV": -7.0}}, "states_at_the_fermi_level_per_eV_per_atom": 0.38, "mean_states_per_eV_per_atom_in_ranges_from_the_fermi_level": {"−1.5 to 0 eV": 0.45, "−0.3 to 0 eV": 0.39, "0 to 0.3 eV": 0.36, "0 to 1.5 eV": 0.37}, "shares_at_the_fermi_level_percent": {"Zr 4d": 53, "Cu 3d": 7, "Zn 3d": 1, "the rest": 39}, "states_at_the_fermi_level_per_eV_per_atom_of_its_element": {"Zr 4d": 1.19, "Cu 3d": 0.08, "Zn 3d": 0.01}}, "structure": {"cell": {"a": 4.171, "c": 11.657}, "sites": [["Zr", "2b", 0, 0, 0.25], ["Cu", "4f", "1/3", "2/3", 0.1361], ["Zn", "2a", 0, 0, 0], ["Zn", "4f", "1/3", "2/3", 0.5901]], "relaxed_in": "r²SCAN", "starting_structure": "a calculated one from the Alexandria database"}, "ground_state": {"method": "r²SCAN", "program": "our DFT code", "energy_above_hull_meV_per_atom": 45, "magnetic_order": "none"}, "notes_on_the_results": {"notes": ["Within 1.5 eV of the Fermi level the density of states, per eV and atom and averaged over about 0.1 eV, is highest (0.62) at −0.55 eV. Within 1.5 eV of the Fermi level it is lowest (0.22) at +0.80 eV.", "The remaining notes are on the crystal's structure and ground state.", "Another structure of this formula, one from Alexandria in space group P6/mmm, lies 43 meV per atom below the crystal."]}, "run_times": {"this_property": ["Our DFT code, r²SCAN single point with density of states (12 atoms, 300 k-points, 1,944-point k-mesh for the density of states): 26 s on 16 vCPUs (Intel Xeon)."]}}